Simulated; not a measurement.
{"formula": "Sr2RuO4", "space_group": "I4/mmm", "property": "the elastic constants, and the bulk, shear and Young's moduli", "method": {"name": "small strains, starting from the crystal as relaxed in optB88-vdW", "program": "VASP 6.6.1", "run_in": "optB88-vdW", "as_run": ["VASP strained the relaxed crystal, in optB88-vdW."], "in_general": "The cell is strained slightly along each independent direction, its atoms are relaxed, and the elastic constants are read from the stresses, in the ground state's own method and magnetic order. The moduli are Hill's means for a dense polycrystal at 0 K. They say how a perfect crystal gives at first, and nothing of when it yields or breaks. Our DFT code, VASP or ABINIT gives the forces and stresses, and our own scripts fit the constants to them. Outside our DFT code they also relax the atoms, and they correct VASP's stress for its cutoff.", "caveats": ["The ground state's runs didn't search the filling of the open d or f shell, so a state of lower energy, perhaps with a gap, may have been missed."]}, "notes": ["VASP strained the relaxed crystal, in optB88-vdW."], "structure": {"cell": {"a": 3.873, "c": 12.84}, "sites": [["Sr", "4e", 0, 0, 0.3525], ["Ru", "2a", 0, 0, 0], ["O", "4c", 0, 0.5, 0], ["O", "4e", 0, 0, 0.163]], "relaxed_in": "optB88-vdW", "starting_structure": "a measured one from the Crystallography Open Database"}, "values": {"bulk_modulus_in_GPa": null, "shear_modulus_in_GPa": null, "Young's_modulus_in_GPa": null}, "notes_on_the_results": {"notes": ["Stiffness: no result. A strained cell's calculation didn't finish."]}, "run_times": {"this_calculation": ["The learned potential PET-OMat, finite-difference Hessian to precondition DFT's relaxation, 6 runs (28 atoms): 12 to 13 s each on 4 vCPUs (AMD EPYC), summing to 76 s.", "VASP, optB88-vdW relaxation in a fixed cell for the elastic constants, unfinished (28 atoms, 12×12×12 k-mesh, spin-polarised): 32 s on 32 vCPUs (AMD EPYC).", "Together these used 22 vCPU-minutes."]}}